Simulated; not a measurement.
{"subject": "A step of wet etching: the Si–Cl bond of Si(SiH₃)₃–Cl, attacked in water by water, with 2 further water molecules", "context": "The cluster is a free molecule that stands for one site of silicon after a halogen's etch, with no lattice to hold it. The etchant is met in rinses and every aqueous bath. Clusters and etchants are crossed systematically, so this needn't be a workable etch, and one step's rate isn't a film's etch rate.", "cluster_smiles": "[SiH3][Si:1]([SiH3])([SiH3])[Cl:2]", "etchant_smiles": "[OH2:3]", "numbered_atoms": "1 is the centre, 2 leaves it, and 3 or an atom like it attacks. Protons on N, O, S and halogens are free to move, so the names are of the starting forms.", "total_charge": 0, "method": {"search": "A learned potential (OrbMol-v2), with a correction for the solvent that we fitted to DFT, searched at random for the complexes, intermediates and saddles, with protons passing directly or by way of the other molecules. It kept only paths on which the named etchant breaks the named bond, though a water may bind the centre too, and which leave the cluster's other bonds whole. So an attack by another of the molecules, on another bond or on a capping group may be faster. Most of that search ran on a quicker network that we taught to copy the potential, which then refined the lowest. All structures are closed shells, so no path by way of radicals, or of the solid's own electrons and holes, was searched.", "structures_and_vibrations": "B3LYP-D4 in PySCF, in a C-PCM continuum of water with SMD's radii (but at least 2 Å for metals), then converged the lowest candidates, followed each saddle downhill to both its ends by relaxations in short steps, and gave the vibrations, by differences of its forces. Its basis is def2-SVP on H to F, and def2-TZVP on heavier atoms without the main groups' f functions, with diffuse functions on N, chalcogens and halogens. Every structure, vibration and energy here is from DFT or beyond. ", "energies": "Final energies are single points by PySCF, in the def2-TZVPD basis with density fitting, in SMD's continuum of water at 25 °C, with SMD18's radii for Br and I and at least 2 Å for each metal. Elements past Kr have def2's scalar-relativistic core potentials, and there is no other relativity, no spin–orbit coupling and no counterpoise correction. The second continuum is C-PCM, with 1.2 times the van der Waals radii (1.32 Å for H, and at least 2.4 Å for metals) and no surface tensions. The values in a vacuum are on the same structures. There most ions with two or more negative charges don't bind their last electrons, which only the basis holds in. CCSD(T) is a composite estimate of its basis limit in a vacuum, with ωB97M-V's solvation energy added: Hartree–Fock in quadruple zeta, MP2's correlation extrapolated from triple and quadruple zeta (both by PySCF), and Psi4's DLPNO-CCSD(T) less its local MP2 in triple zeta, with its normal cut-offs, but for a tight one on pairs and looser ones on triples. The bases are jun-cc-pV(n+d)Z for H, B to F and Al to Cl, cc-pwCVnZ for the d block, and aug-cc-pwCVnZ less its highest diffuse shell for the heavier p block, with core potentials from Cu on. The d block's outer cores and the heavier p block's d shells are correlated, and other cores are frozen. On 14 small reactions of ours, the local approximation was 0.014 eV (0.6% of their mean size) from canonical CCSD(T) on average, and at most 0.04 eV (3%), and bound every complex a little too weakly.", "charges_and_bond_orders": "Charges, Wiberg's bond orders (both in intrinsic atomic orbitals) and frontier levels are ωB97M-V's in SMD. Atoms are numbered by their lines in that point's own structure, and angles are in degrees.", "free_energies": "A free energy adds to each method's energy the zero-point and thermal terms of a rigid rotor and harmonic oscillator, with Grimme's free-rotor entropy for soft modes, at 1 mol/L. Each state is the lowest arrangement that was found for it, with no symmetry number or entropy of conformers, so values are for one bond. Changes of conformer and of hydrogen bonds, the moves of protons away from an intermediate's centre or within the reactants' and products' complexes, and a metal's uptake of water are all taken to be fast.", "barriers_and_rates": "The barrier is the largest rise in free energy along the path, from the separate reactants, their complex, or any intermediate that is reached before that rise's top. B3LYP-D4, with estimated thermal terms, judges which minima off the path are so reached. But where such a minimum seemed deep enough to raise the barrier, and its way in lay within about 30 kJ/mol of that top, ωB97M-V at 25 °C settles it for all methods. Every method's barrier is along the path that is lowest by ωB97M-V, which needn't be its own lowest. Rates are Eyring's, with no tunnelling or recrossing. The continuum is that of pure water at 25 °C at every temperature, which is a rough stand-in for a hot or concentrated bath, and its own entropy is counted in the energy. Bringing molecules together costs a gas's entropy here, so a barrier from the separate reactants probably grows too fast with temperature, by roughly 15 kJ/mol in 100 K, and these rates give no reliable activation energy."}, "known_errors": "These calculations missed their check against measurements, in every method. On 31 measured rates of molecules in water, ωB97M-V's barriers are 13 kJ/mol (17%) off on average, which is over a hundredfold in rate. It orders 49 of 53 clearly different pairs of molecules' rates rightly, but its differences are about as far off as the measured ones are large. Against 19 etch rates of Si, Ge and their compounds, each taken as one site's barrier, it's 27 kJ/mol (30%) off, and orders only 16 of 21 clear pairs rightly, so it doesn't predict selectivities. Its 22 activation energies are 30 kJ/mol (51%) too low on average. No molecule tested an oxidation, fluoride's attack on Si, or any bond of Si or Ge but Si–O, and nothing tested HfO₂, ZrO₂, a low-k film or any III–V compound but AlN. In our own tests, three new searches in place of the one, with an earlier and less thorough way of following them up, moved 102 barriers by 4 kJ/mol (6%) on average, 13 of them by over 10, and by at most 26. Converging and vibrating the structures again in a triple-zeta basis on every atom moved 21 smaller cases' barriers by 1.2 kJ/mol (1.4%) on average, and by at most 4. The forces leave out the grid's response. Adding it, on a finer grid, moved 34 structures' free energies by 0.3 kJ/mol on average (0.4% of a typical barrier), and by at most 3.", "separate_reactants": {"about": "The zero of every level is the cluster alone at 1 mol/L, and the etchant together with its waters at 18.4 mol/L, which is pure water's 55.3 shared among such clusters, each in the continuum.", "cluster": {"centre": "Si2", "centre's_charge": 0.22, "centre's_neighbours": [{"atoms": "Si2–Cl5", "group": "Cl, which leaves", "length_ang": 2.128, "bond_order": 0.82, "charge": -0.38, "hydrogen_bonds_accepted": 0}, {"atoms": "Si2–Si1", "group": "SiH₃", "length_ang": 2.348, "bond_order": 0.97, "charge": 0.42, "angle_from_the_leaving_atom": 107}, {"atoms": "Si2–Si3", "group": "SiH₃", "length_ang": 2.348, "bond_order": 0.97, "charge": 0.41, "angle_from_the_leaving_atom": 106}, {"atoms": "Si2–Si4", "group": "SiH₃", "length_ang": 2.348, "bond_order": 0.97, "charge": 0.42, "angle_from_the_leaving_atom": 107}], "highest_filled_eV": -9.617, "lowest_empty_eV": 0.582}, "etchant_with_its_waters": {"molecules": "3 H₂O", "highest_filled_eV": -11.383}}, "mechanism": "associative: the centre takes a new group, and the bond breaks afterwards", "lowest_path_found": [{"point": "the reactants' complex", "molecules": "Si₄H₉Cl + 3 H₂O", "free_energy_at_25_C_kJ_per_mol": {"ωB97M-V": 22.0, "PBE0-D3(BJ)": 27.2, "r²SCAN-D4": 25.1, "LC-ωPBE-D3(BJ)": 25.2, "CCSD(T)": 29.1, "ωB97M-V in C-PCM": 25.1}, "energy_without_thermal_terms_by_ωB97M-V_kJ_per_mol": -28.3, "centre": "Si2", "centre's_charge": 0.23, "centre's_neighbours": [{"atoms": "Si2–Cl5", "group": "Cl, which leaves", "length_ang": 2.173, "bond_order": 0.74, "charge": -0.42, "hydrogen_bonds_accepted": 0}, {"atoms": "Si2–Si1", "group": "SiH₃", "length_ang": 2.348, "bond_order": 0.97, "charge": 0.42, "angle_from_the_leaving_atom": 105}, {"atoms": "Si2–Si3", "group": "SiH₃", "length_ang": 2.347, "bond_order": 0.97, "charge": 0.42, "angle_from_the_leaving_atom": 99}, {"atoms": "Si2–Si4", "group": "SiH₃", "length_ang": 2.347, "bond_order": 0.97, "charge": 0.42, "angle_from_the_leaving_atom": 100}], "imaginary_modes_counted_as_real_per_cm": ["55i"]}, {"point": "held point 1", "what": "No lower saddle was found for this part, in which Si2–O7 forms. In its place this is the structure relaxed with Si2–O7 held apart, from which DFT falls to the bonded side when it's let go.", "force_left_on_that_bond_eV_per_ang": 0.09, "free_energy_at_25_C_kJ_per_mol": {"ωB97M-V": 23.3, "PBE0-D3(BJ)": 26.4, "r²SCAN-D4": 25.6, "LC-ωPBE-D3(BJ)": 25.3, "CCSD(T)": 28.2, "ωB97M-V in C-PCM": 29.0}, "energy_without_thermal_terms_by_ωB97M-V_kJ_per_mol": -21.7, "centre": "Si2", "centre's_charge": 0.23, "centre's_neighbours": [{"atoms": "Si2–Cl5", "group": "Cl, which leaves", "length_ang": 2.144, "bond_order": 0.79, "charge": -0.39, "hydrogen_bonds_accepted": 0}, {"atoms": "Si2–Si1", "group": "SiH₃", "length_ang": 2.348, "bond_order": 0.97, "charge": 0.41, "angle_from_the_leaving_atom": 104}, {"atoms": "Si2–Si3", "group": "SiH₃", "length_ang": 2.355, "bond_order": 0.96, "charge": 0.43, "angle_from_the_leaving_atom": 106}, {"atoms": "Si2–Si4", "group": "SiH₃", "length_ang": 2.349, "bond_order": 0.97, "charge": 0.41, "angle_from_the_leaving_atom": 103}, {"atoms": "Si2–O7", "group": "OH₂", "length_ang": 3.367, "bond_order": 0, "charge": -0.83, "hydrogen_bonds_accepted": 0, "angle_from_the_leaving_atom": 171}], "other_imaginary_modes_counted_as_real_per_cm": ["42i", "29i"]}, {"point": "intermediate 1", "what": "an adduct", "molecules": "Si₄H₁₁OCl + 2 H₂O", "free_energy_at_25_C_kJ_per_mol": {"ωB97M-V": 17.0, "PBE0-D3(BJ)": 21.1, "r²SCAN-D4": 19.2, "LC-ωPBE-D3(BJ)": 21.2, "CCSD(T)": 29.9, "ωB97M-V in C-PCM": 16.9}, "energy_without_thermal_terms_by_ωB97M-V_kJ_per_mol": -37.4, "centre": "Si2", "centre's_charge": 0.33, "centre's_neighbours": [{"atoms": "Si2–Cl5", "group": "Cl, which leaves", "length_ang": 2.55, "bond_order": 0.35, "charge": -0.65, "hydrogen_bonds_accepted": 0}, {"atoms": "Si2–Si1", "group": "SiH₃", "length_ang": 2.338, "bond_order": 0.98, "charge": 0.42, "angle_from_the_leaving_atom": 84}, {"atoms": "Si2–Si3", "group": "SiH₃", "length_ang": 2.338, "bond_order": 0.98, "charge": 0.42, "angle_from_the_leaving_atom": 84}, {"atoms": "Si2–Si4", "group": "SiH₃", "length_ang": 2.339, "bond_order": 0.98, "charge": 0.41, "angle_from_the_leaving_atom": 83}, {"atoms": "Si2–O7", "group": "OH₂", "length_ang": 1.914, "bond_order": 0.41, "charge": -0.72, "hydrogen_bonds_accepted": 0, "angle_from_the_leaving_atom": 179}], "imaginary_modes_counted_as_real_per_cm": ["47i"]}, {"point": "saddle 1", "what": "Between the two ends of its descents, Si2–Cl5 breaks and H21 moves from O7 to O6.", "unstable_mode_per_cm": "412i", "that_mode_mostly_changes": ["O7–H21", "O6–H21"], "free_energy_at_25_C_kJ_per_mol": {"ωB97M-V": 30.8, "PBE0-D3(BJ)": 31.5, "r²SCAN-D4": 27.2, "LC-ωPBE-D3(BJ)": 33.1, "CCSD(T)": 48.1, "ωB97M-V in C-PCM": 32.8}, "energy_without_thermal_terms_by_ωB97M-V_kJ_per_mol": -23.2, "centre": "Si2", "centre's_charge": 0.39, "centre's_neighbours": [{"atoms": "Si2–Cl5", "group": "Cl, which leaves", "length_ang": 2.742, "bond_order": 0.23, "charge": -0.71, "hydrogen_bonds_accepted": 0}, {"atoms": "Si2–Si1", "group": "SiH₃", "length_ang": 2.34, "bond_order": 0.97, "charge": 0.39, "angle_from_the_leaving_atom": 79}, {"atoms": "Si2–Si3", "group": "SiH₃", "length_ang": 2.339, "bond_order": 0.98, "charge": 0.41, "angle_from_the_leaving_atom": 79}, {"atoms": "Si2–Si4", "group": "SiH₃", "length_ang": 2.338, "bond_order": 0.98, "charge": 0.41, "angle_from_the_leaving_atom": 79}, {"atoms": "Si2–O7", "group": "OH", "length_ang": 1.809, "bond_order": 0.52, "charge": -0.79, "hydrogen_bonds_accepted": 1, "angle_from_the_leaving_atom": 178}], "other_changing_bonds": [{"atoms": "O6–H21", "length_ang": 1.172, "bond_order": 0.45}, {"atoms": "O7–H21", "length_ang": 1.243, "bond_order": 0.38}]}, {"point": "the products' complex", "molecules": "Si₄H₁₀O + Cl⁻ + H₃O⁺ + H₂O", "free_energy_at_25_C_kJ_per_mol": {"ωB97M-V": 25.8, "PBE0-D3(BJ)": 18.1, "r²SCAN-D4": 10.1, "LC-ωPBE-D3(BJ)": 26.8, "CCSD(T)": 35.7, "ωB97M-V in C-PCM": 26.9}, "energy_without_thermal_terms_by_ωB97M-V_kJ_per_mol": -30.2, "centre": "Si2", "centre's_charge": 0.47, "centre's_neighbours": [{"atoms": "Si2–Cl5", "group": "Cl, which leaves", "length_ang": 3.915, "bond_order": 0, "charge": -0.77, "hydrogen_bonds_accepted": 2}, {"atoms": "Si2–Si1", "group": "SiH₃", "length_ang": 2.356, "bond_order": 0.96, "charge": 0.36}, {"atoms": "Si2–Si3", "group": "SiH₃", "length_ang": 2.348, "bond_order": 0.98, "charge": 0.39}, {"atoms": "Si2–Si4", "group": "SiH₃", "length_ang": 2.351, "bond_order": 0.96, "charge": 0.38}, {"atoms": "Si2–O8", "group": "OH", "length_ang": 1.696, "bond_order": 0.71, "charge": -0.85, "hydrogen_bonds_accepted": 1}]}], "barrier": {"at_25_C_kJ_per_mol": {"ωB97M-V": 30.8, "PBE0-D3(BJ)": 31.5, "r²SCAN-D4": 27.2, "LC-ωPBE-D3(BJ)": 33.1, "CCSD(T)": 48.1, "ωB97M-V in C-PCM": 32.8}, "range_over_the_methods_kJ_per_mol": 20.9, "that_range_as_percent_of_ωB97M-V's_barrier": 68, "by_ωB97M-V_it_runs": "from the separate reactants to saddle 1", "its_parts_by_ωB97M-V_kJ_per_mol": {"energy_in_a_vacuum": 35.1, "the_continuum": -58.3, "zero_point_energy": 4.5, "thermal_enthalpy": -5.1, "minus_T_times_entropy": 54.6}, "the_same_rise_by_the_structures'_B3LYP-D4_kJ_per_mol": 40.4}, "rates": [{"celsius": 25, "barrier_by_ωB97M-V_kJ_per_mol": 30.8, "log10_of_the_rate_per_second_in_pure_water": {"ωB97M-V": 7.4, "PBE0-D3(BJ)": 7.3, "r²SCAN-D4": 8.0, "LC-ωPBE-D3(BJ)": 7.0, "CCSD(T)": 4.4, "ωB97M-V in C-PCM": 7.0}}, {"celsius": 80, "barrier_by_ωB97M-V_kJ_per_mol": 40.6, "log10_of_the_rate_per_second_in_pure_water": {"ωB97M-V": 6.9, "PBE0-D3(BJ)": 6.7, "r²SCAN-D4": 7.4, "LC-ωPBE-D3(BJ)": 6.5, "CCSD(T)": 4.3, "ωB97M-V in C-PCM": 6.6}}, {"celsius": 160, "barrier_by_ωB97M-V_kJ_per_mol": 54.9, "log10_of_the_rate_per_second_in_pure_water": {"ωB97M-V": 6.3, "PBE0-D3(BJ)": 6.2, "r²SCAN-D4": 6.8, "LC-ωPBE-D3(BJ)": 6.1, "CCSD(T)": 4.2, "ωB97M-V in C-PCM": 6.1}}], "net_reaction": {"about": "That bond's reaction with the neutral reagent, between separate molecules in the continuum with no explicit water, each at 1 mol/L but for water, which is pure. Against eight measured equilibria, ωB97M-V's net reactions are 28 kJ/mol (109%) too favourable for the four in which HF replaces a borate's OH, and 6 (47%) off on average for the rest.", "smiles": "O + [SiH3][Si]([SiH3])([SiH3])Cl >> Cl + O[Si]([SiH3])([SiH3])[SiH3]", "free_energy_at_25_C_kJ_per_mol": {"ωB97M-V": 22.1, "PBE0-D3(BJ)": 27.0, "r²SCAN-D4": 20.6, "LC-ωPBE-D3(BJ)": 23.1, "CCSD(T)": 24.1, "ωB97M-V in C-PCM": 15.8}, "energy_without_thermal_terms_by_ωB97M-V_kJ_per_mol": 36.6}, "starts_in_the_search": 12799, "series": ["Si–Cl, with H or SiH₃ on the centre, in which what changes is the number of SiH₃ groups on the centre", "Si(SiH₃)₃–Cl with each etchant"], "structures_ang": {"the separate cluster": ["Si 0.657 1.879 1.065", "Si -0.379 0.236 -0.254", "Si 1.070 -0.647 -1.876", "Si -1.388 -1.443 1.040", "Cl -1.948 1.209 -1.313", "H -0.328 2.460 2.014", "H 1.196 2.957 0.197", "H 1.770 1.257 1.828", "H 1.616 0.451 -2.715", "H 2.188 -1.349 -1.195", "H 0.336 -1.608 -2.739", "H -2.103 -2.399 0.157", "H -0.334 -2.166 1.799", "H -2.352 -0.836 1.992"], "the reactants' complex": ["Si 1.983 0.710 -1.487", "Si 1.056 -1.048 -0.238", "Si 0.645 -0.581 2.025", "Si -0.498 -2.378 -1.389", "Cl 2.679 -2.476 -0.013", "O -0.419 3.217 0.632", "O -1.012 0.810 -0.525", "O -2.891 -0.703 0.851", "H 1.987 1.967 -0.695", "H 1.208 0.931 -2.735", "H 3.387 0.385 -1.857", "H -0.315 0.526 2.247", "H 1.945 -0.217 2.650", "H 0.137 -1.810 2.688", "H 0.217 -3.028 -2.520", "H -1.004 -3.443 -0.485", "H -1.644 -1.608 -1.930", "H 0.550 3.283 0.628", "H -0.657 3.218 1.573", "H -0.833 1.693 -0.115", "H -1.316 0.999 -1.426", "H -2.256 -0.116 0.379", "H -2.950 -0.331 1.742"], "held point 1": ["Si 1.520 0.881 -2.162", "Si 1.509 -0.550 -0.301", "Si 0.297 -2.537 -0.661", "Si 1.081 0.530 1.741", "Cl 3.561 -1.143 -0.112", "O -2.392 -1.032 2.093", "O -1.822 -0.107 -0.514", "O -1.635 2.724 -0.509", "H 0.144 1.264 -2.563", "H 2.297 2.109 -1.847", "H 2.179 0.178 -3.295", "H -0.423 -2.494 -1.957", "H 1.267 -3.665 -0.701", "H -0.665 -2.790 0.440", "H 0.930 -0.481 2.820", "H 2.247 1.396 2.056", "H -0.140 1.369 1.683", "H -2.226 -0.382 2.794", "H -1.741 -1.733 2.255", "H -1.749 0.870 -0.486", "H -2.031 -0.375 0.406", "H -1.227 2.995 -1.346", "H -0.985 2.974 0.167"], "intermediate 1": ["Si 1.198 0.840 -2.258", "Si 0.673 -0.336 -0.308", "Si 0.298 -2.639 -0.454", "Si 1.278 0.577 1.759", "Cl 3.130 -1.014 -0.396", "O -2.533 -0.938 1.669", "O -1.176 0.157 -0.280", "O -1.581 2.737 -0.262", "H 0.016 1.563 -2.808", "H 2.257 1.846 -1.985", "H 1.683 -0.096 -3.304", "H 0.889 -3.175 -1.706", "H 0.914 -3.336 0.705", "H -1.157 -2.966 -0.460", "H 1.789 -0.479 2.670", "H 2.331 1.612 1.588", "H 0.112 1.226 2.428", "H -2.031 -0.878 2.499", "H -2.652 -1.890 1.520", "H -1.360 1.151 -0.277", "H -1.726 -0.256 0.460", "H -1.402 3.124 -1.134", "H -0.950 3.171 0.336"], "saddle 1": ["Si -1.157 -1.258 -1.382", "Si 0.703 -0.042 -0.651", "Si 2.716 -0.444 -1.772", "Si 0.314 2.157 0.043", "Cl 0.193 1.181 -3.052", "O -0.506 -0.537 2.798", "O 1.045 -0.784 0.963", "O -2.810 0.179 1.814", "H -1.515 -2.307 -0.379", "H -2.352 -0.391 -1.547", "H -0.889 -1.959 -2.665", "H 3.408 0.827 -2.109", "H 3.643 -1.233 -0.905", "H 2.504 -1.227 -3.016", "H 1.279 3.099 -0.577", "H -1.070 2.586 -0.285", "H 0.469 2.276 1.524", "H -1.401 -0.246 2.417", "H -0.201 0.179 3.382", "H 1.390 -1.693 0.967", "H 0.256 -0.658 1.916", "H -3.271 -0.564 1.393", "H -2.747 0.858 1.123"], "the products' complex": ["Si -0.598 -2.056 0.159", "Si -0.311 -0.040 -1.027", "Si -2.380 1.044 -1.266", "Si 0.650 -0.457 -3.132", "Cl 3.143 -0.423 0.777", "O -0.053 1.675 2.235", "O 1.411 -0.021 3.285", "O 0.665 1.019 -0.130", "H 0.562 -2.970 0.001", "H -0.785 -1.767 1.606", "H -1.813 -2.753 -0.346", "H -3.006 1.284 0.061", "H -2.215 2.350 -1.957", "H -3.282 0.182 -2.074", "H 0.805 0.801 -3.910", "H 1.986 -1.093 -2.986", "H -0.237 -1.382 -3.888", "H 0.557 0.959 2.762", "H 0.234 2.573 2.478", "H 2.019 -0.242 2.527", "H 0.909 -0.835 3.462", "H 0.182 1.521 1.245", "H 1.556 0.630 0.118"]}, "run_times": ["search by a learned potential (OrbMol-v2) plus a model of solvation, 4 runs (9 to 23 atoms): 21 to 1,260 s each on 16 vCPUs (AMD EPYC).", "convergence of saddles, with the descents to their ends, by B3LYP-D4 in C-PCM water, in PySCF, 2 runs (23 atoms): 621 to 799 s each on 8 vCPUs (Intel Xeon).", "relaxation of the lowest candidates by B3LYP-D4 in C-PCM water, in PySCF, 4 runs (23 atoms): 38 to 483 s each on 8 vCPUs (AMD EPYC, Intel Xeon).", "vibrations by B3LYP-D4 in C-PCM water, in PySCF, 7 runs (14 to 23 atoms): 125 to 638 s each on 16 vCPUs (AMD EPYC, Intel Xeon).", "relaxation of the lowest candidates by B3LYP-D4 in C-PCM water, in PySCF, 5 runs (2 to 15 atoms): 16 to 83 s each on 4 vCPUs (AMD EPYC).", "vibrations by B3LYP-D4 in C-PCM water, in PySCF, 3 runs (2 to 9 atoms): 7 to 60 s each on 4 vCPUs (AMD EPYC, Intel Xeon).", "search by a learned potential (OrbMol-v2) plus a model of solvation, 2 runs (2 to 3 atoms): 9 to 10 s each on 4 vCPUs (AMD EPYC).", "def2-TZVPD single points in PySCF, in four functionals in SMD water, and in ωB97M-V also in C-PCM and a vacuum, 10 runs (2 to 23 atoms): 9 to 723 s each on 4 vCPUs (AMD EPYC, Intel Xeon)."]}